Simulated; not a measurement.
{"formula": "Zr6RuAl2", "space_group": "P-62m", "property": "optical response and colour of a metal", "method": {"name": "r²SCAN", "program": "dft", "known_error": "In our tests on 21 metals, its reflectance near 633 nm missed the measured one by 4 percentage points in the median, but by 19 to 28 in copper, TiN and AuAl₂, and in an earlier test by 38 in VN."}, "notes": ["The spectrum is that of independent particles, without local fields or spin–orbit coupling. The free electrons' damping isn't calculated, but taken as 0.1 eV. The transitions between bands are smeared by 0.1 eV, and their lifetimes, which would smooth peaks and dips, are left out.", "A reflectance is a flat surface's at normal incidence, and the colour is that of its mirror reflection in daylight. They and ε are means over polarisations. The film is free-standing and has that mean ε, and the sunlight is AM1.5G. The sphere is far smaller than the wavelength, and a value for a range is a mean over photon energy.", "The lowest plasmon is taken as the first energy at which ε₁ rises through zero with an ε₂ under 2, or under 5 if that zero is sharp. The strongest peak of energy loss can lie far higher. Over 8 eV ε₁ often grazes zero, so the plasmon can be many eV wide, and another zero could have counted. Its energy hasn't been tested against measurement."], "values": {"unscreened_plasma_energy_of_free_electrons_eV": 3.51, "least_unscreened_plasma_energy_over_polarisations_eV": 2.24, "polarisation_of_plasmon_and_onset": "along c", "lowest_plasmon_eV": 15.62, "interband_onset_eV": null, "reflectance_percent": {"450 nm": 53, "550 nm": 52, "633 nm": 51, "650 nm": 50}, "permittivity_at_633_nm": {"ε1": 3.8, "ε2": 20}, "interband_ε2": {"0.5 eV": 80, "0.75 eV": 49, "1 eV": 34, "1.25 eV": 26, "1.5 eV": 23, "2 eV": 20, "3 eV": 15, "5 eV": 9.8}, "colour_CIELAB": {"L*": 77, "a*": -1, "b*": -1, "C*": 1}, "sunlight_absorbed_by_an_opaque_piece_percent": 42, "daylight_through_a_10_nm_film_percent": 22, "width_of_hyperbolic_range_eV": 0.0, "absorption_of_a_small_sphere_in_water_um2_per_um3": {"400 to 700 nm": 13, "700 to 1350 nm": 5.4}, "mean_interband_ε2_from_800_to_2500_nm": 39}, "structure": {"cell": {"a": 8.014, "c": 3.342}, "sites": [["Zr", "3f", 0.4005, 0, 0], ["Zr", "3g", 0.7415, 0, 0.5], ["Ru", "1a", 0, 0, 0], ["Al", "2d", "1/3", "2/3", 0.5]], "relaxed_in": "r²SCAN", "starting_structure": "a calculated one from the Alexandria database"}, "ground_state": {"method": "r²SCAN", "program": "dft", "energy_above_hull_meV_per_atom": 35, "magnetic_order": "none"}, "notes_on_the_results": {"notes": ["The free electrons' plasma energy is 3.51 eV (2.2 across c and 5.2 along c). The plasmon is given for light polarised along c, where the crystal conducts best. That polarisation's ε₁ first rises through zero at 1.86 eV, but with an ε₂ of 16 that is too damped to count as a plasmon. The lowest zero that is sharp, or has little loss, is the plasmon at 15.62 eV.", "For light polarised along c, the ε₂ of the transitions between bands is already over 1 at 0.3 eV, the lowest energy that is looked at, so no onset is given. A clear window, in which it stays under 1 just above the plasmon, is looked for only where the plasmon lies under 5 eV.", "The absorption of a small sphere of it in water has no strong, clear peak between 0.5 and 5 eV, but rises to 56 μm² per μm³ by 5 eV. The sphere's plasmon needs ε₁ near −3.5 and a small ε₂.", "From 0.94 eV to 1.86 eV, ε₁ is negative for one polarisation and positive for another, and that is the widest of several such stretches. But to count as hyperbolic it has to be larger in size than ε₂ in both, and no such range is 0.05 eV wide. Within that stretch it comes nearest at 1.32 eV, where ε is 4.0 + 28i across c and −14 + 23i along c."]}, "run_times": {"this_property": ["r²SCAN single point with independent-particle optics (9 atoms, 468 k-points, 140 bands, k·p interpolation between the k-points): 95 s on 4 vCPUs (AMD EPYC)."]}}